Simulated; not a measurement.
{"formula": "BaZnO2", "space_group": "Pnma", "property": "refractive index and optical absorption", "method": {"name": "r²SCAN by independent particles, moved to HSE06's gap, without excitons, local fields, phonons or spin–orbit coupling", "program": "dft", "known_error": "In our tests on 54 crystals with direct gaps over 1.2 eV, it missed the refractive index measured below the gap by 3% on average, while Abbe numbers were about a quarter too high, and absorption near the edge was often only half the measured."}, "notes": ["The onsets share the error of HSE06's gap. In our tests on 31 oxides and halides of Zn, Cd, Ga, In, Ge, Sn or Sb, HSE06's gap was nearly always narrower than the measured one, by 0.55 eV on average.", "The remaining notes are on the crystal's structure and ground state.", "The gap in r²SCAN is typically 20 to 30% too narrow, by our tests."], "caution": "The crystal's structure or ground state is in some doubt; see the notes after the results.", "structure": {"cell": {"a": 6.021, "b": 3.486, "c": 12.434}, "sites": [["Ba", "4c", 0.0722, 0.25, 0.1576], ["Zn", "4c", 0.3946, 0.25, 0.9286], ["O", "4c", 0.2012, 0.25, 0.5129], ["O", "4c", 0.2497, 0.25, 0.7954]], "relaxed_in": "r²SCAN", "starting_structure": "a calculated one from the Alexandria database"}, "values": {"refractive_index_at_long_wavelengths": 1.93, "electronic_permittivity": 3.74, "refractive_index_at_589_nm": 1.98, "refractive_index_at_589_nm_by_polarisation": {"along a": 1.97, "along b": 2.0, "along c": 1.96}, "birefringence_at_long_wavelengths": 0.041, "birefringence_at_589_nm": 0.046, "abbe_number": 30, "onset_of_direct_absorption_at_1_per_μm_eV": 4.04, "onset_above_band_gap_eV": 0.1, "onset_of_direct_absorption_at_10_per_μm_eV": 4.98, "direct_absorption_at_589_nm_per_μm": 0, "efficiency_of_an_ideal_solar_cell_0.5_μm_thick_by_direct_absorption_percent": 0.0}, "ground_state": {"method": "r²SCAN", "program": "dft", "energy_above_hull_meV_per_atom": 42, "magnetic_order": "none"}, "notes_on_the_results": {"notes": ["Every transition is moved up by 1.02 eV, which makes the least direct gap 3.98 eV, as in HSE06. The band gap in HSE06 is 3.93 eV, and without phonons nothing is absorbed between the two.", "The transition across r²SCAN's least direct gap, at Γ, is allowed: its Kane energy 2|p|²/m is 1.39 eV, as a mean over polarisations (0.00 along a, 4.2 along b and 0.00 along c). Another strong transition lies only 0.09 eV higher, and isn't counted.", "Some polarisation reaches 1 per μm at 3.99 eV, and at 4.11 eV all of them do, a spread of 0.12 eV. By axis, it is first reached at 4.08 eV along a, 3.99 eV along b and 4.11 eV along c.", "Up to 11 eV, the mean ε₂, smoothed, has peaks of 4.2 at 8.3 eV and 3.8 at 10.8 eV.", "The remaining notes are on the crystal's structure and ground state.", "The crystal lies 42 meV per atom above another structure of this formula, a measured one (COD 1540010) in space group P3_121."]}, "run_times": {"this_property": ["HSE06 single point with band energies (16 atoms, 32 k-points, bands at 5 k-points): 29 s on 16 vCPUs (AMD EPYC).", "r²SCAN single point with independent-particle optics, 2 runs (16 atoms, 64 k-points): 26 s (1 k-point for the optics, 47 empty bands) and 16 min (74 empty bands) on 4 vCPUs (AMD EPYC).", "Together these used 72 vCPU-minutes."]}}